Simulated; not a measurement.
{"formula": "ZnVSi2O6", "space_group": "C2/c", "property": "altermagnetism and spin splitting", "method": {"name": "r²SCAN+U (U = 1 eV on V)", "program": "dft", "known_error": "Its classing of a given order agreed with a second analysis for all 137 antiferromagnets in our tests, so it is as sure as the calculated order and structure."}, "notes": ["The remaining notes are on the crystal's structure and ground state.", "In our tests on oxides, the gap in r²SCAN with a U missed measured ones by 0.5 eV on average, and was about as often too wide as too narrow.", "r²SCAN+U can choose the wrong magnetic order, or give one to a crystal that really has none."], "structure": {"cell": {"a": 9.743, "b": 9.196, "c": 5.314, "beta": 109.99}, "sites": [["Zn", "4e", 0, 0.241, 0.25], ["V", "4e", 0, 0.9059, 0.25], ["Si", "8f", 0.1948, 0.415, 0.7238], ["O", "8f", 0.1175, 0.2606, 0.6221], ["O", "8f", 0.1271, 0.0864, 0.163], ["O", "8f", 0.1426, 0.4748, 0.9662]], "relaxed_in": "r²SCAN+U (U = 1 eV on V)", "starting_structure": "a calculated one from the Alexandria database"}, "values": {"is_altermagnet": false, "largest_spin_moment_within_a_sphere_μB": 2.26}, "ground_state": {"method": "r²SCAN+U", "program": "dft", "energy_above_hull_meV_per_atom": 39, "magnetic_order": "antiferromagnetic"}, "notes_on_the_results": {"notes": ["In the calculated order, spins are opposed in all of the V–V pairs at 3.17 Å. The real crystal's pattern can be another.", "It isn't an altermagnet, since an inversion takes one spin's atoms to the other's, which makes the two spins' bands the same at every k-point. None of the orders that were searched is one."]}}